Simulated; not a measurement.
{"formula": "KMn3FeO8", "space_group": "Cm", "property": "effective masses", "method": {"name": "r²SCAN+U without spin–orbit coupling or phonons, as the bare bands' conductivity masses, averaged over each edge's carriers at 300 K", "program": "The DFT code and BoltzTraP2 26.3.1"}, "notes": ["A carrier's mass is the harmonic mean over directions.", "The distance to the next band is the least at one k-point, among the states within 0.1 eV of the edge.", "The moments are held in their order, which a real crystal may have lost at 300 K. Another order, even of nearly the same energy, can halve or double a heavy mass.", "Values are capped at 50 mₑ. A heavier mass is only rough, and the interpolation's noise can make it far too light.", "These masses can depend strongly on the U, and with the same U two codes differed by a quarter in one of our tests. Real carriers in such a crystal may hop as small polarons, which are left out.", "The remaining notes are on the crystal's structure and ground state.", "In our tests on oxides, the gap in r²SCAN with a U missed measured ones by 0.5 eV on average, and was about as often too wide as too narrow.", "r²SCAN+U can choose the wrong magnetic order, or give one to a crystal that really has none."], "caution": "Some of these results are doubtful; see the notes after them.", "values": {"electron_mass_mₑ": 4.9, "electron_masses_by_direction_mₑ": {"along b": 2.5, "along a": 4.7, "normal to the ab plane": "over 50"}, "electron_density_of_states_mass_mₑ": 6.9, "effective_density_of_conduction_states_at_300_K_per_cm3": 4.6e+20, "distance_to_the_next_conduction_band_of_its_spin_eV": 0.04, "hole_mass_mₑ": 6.6, "hole_masses_by_direction_mₑ": {"along b": 2.2, "at 15° from the normal to the bc plane": "over 50", "at 15° from c": "over 50"}, "hole_density_of_states_mass_mₑ": 8.6, "effective_density_of_valence_states_at_300_K_per_cm3": 6.4e+20, "distance_to_the_next_valence_band_of_its_spin_eV": 0.18}, "structure": {"cell": {"a": 13.709, "b": 2.905, "c": 9.698, "beta": 133.51}, "sites": [["K", "2a", 0, 0, 0], ["Mn", "2a", 0.1493, 0, 0.4765], ["Mn", "2a", 0.3378, 0, 0.1843], ["Mn", "2a", 0.8543, 0, 0.5216], ["Fe", "2a", 0.6638, 0, 0.8151], ["O", "2a", 0.035, 0, 0.7181], ["O", "2a", 0.3049, 0, 0.9626], ["O", "2a", 0.3503, 0, 0.3947], ["O", "2a", 0.3398, 0, 0.6397], ["O", "2a", 0.6579, 0, 0.3522], ["O", "2a", 0.6588, 0, 0.6078], ["O", "2a", 0.7141, 0, 0.0741], ["O", "2a", 0.9614, 0, 0.2897]], "relaxed_in": "r²SCAN+U (U = 1.7 eV on Mn and 2.5 eV on Fe)", "starting_structure": "a guess, made by putting other elements into another crystal's structure, and relaxing or resizing it with learned potentials"}, "ground_state": {"method": "r²SCAN+U", "program": "dft", "energy_above_hull_meV_per_atom": 0, "magnetic_order": "antiferromagnetic"}, "notes_on_the_results": {"notes": ["Electrons: 2.49 mₑ along b, 4.70 along a and 420 normal to the ab plane, with a harmonic mean of 4.86. Their density-of-states mass, with all bands and valleys, is 6.95 mₑ. At the edge's own wavevector, the next band of its spin lies 0.15 eV higher. Among the states within 0.1 eV of the edge, that vertical distance falls to about 0.04 eV.", "Holes: 2.20 mₑ along b, 1500 at 15° from the normal to the bc plane and 1900 at 15° from c, with a harmonic mean of 6.58. Their density-of-states mass, with all bands and valleys, is 8.64 mₑ. At the edge's own wavevector, the next band of its spin lies 0.25 eV lower. Among the states within 0.1 eV of the edge, that vertical distance falls to about 0.18 eV.", "HSE06 puts a band edge in another valley, so the masses may differ from these.", "The magnetic cell is twice as large as the crystal's primitive cell. That folds the bands, so the next band can be the same one, brought from another wavevector."], "on_the_method": {"known_error": "We have no test on magnets or on bands as narrow as its electrons' and holes', whose masses depend strongly on the functional and the U, and whose real carriers often hop as small polarons."}}, "run_times": {"this_property": ["r²SCAN+U single point with band energies, 5 runs (26 atoms, 150 k-points, spin-polarised): from 41 s (bands at 1 k-point) to 3.9 min (bands at 320 k-points) on 16 vCPUs, summing to 11 min.", "BoltzTraP2, band interpolation and Boltzmann transport (26 atoms, 12 bands, 301 irreducible k-points): 5 s on 4 vCPUs (AMD EPYC).", "Together these used 2.9 vCPU-hours."]}}